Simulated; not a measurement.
{"formula": "RhPuF6", "space_group": "R-3", "property": "band gap", "method": {"name": "HSE06, without phonons or spin–orbit coupling", "program": "dft", "known_error": "We have no test on such magnets, and in our tests on four magnetic dioxides of actinides HSE06 missed the measured gap by 0.3 eV on average."}, "notes": ["HSE06 with spin–orbit coupling isn't set up here for magnets.", "Spin–orbit coupling, which is left out, splits a partly filled f shell, and may change this gap markedly.", "Coordinates of k are in the reciprocal axes of the conventional cell.", "The remaining notes are on the crystal's structure and ground state.", "A partly filled 5f shell has several states in r²SCAN, and a calculation can end in one that is up to 0.1 eV per atom above the lowest, with another gap and another ranking of the magnetic orders.", "r²SCAN puts the filled 5f levels of plutonium too high and the empty ones too low, so the real gap may be much wider than r²SCAN's, as it was by 1.5 to 2 eV in our tests of three dioxides.", "The ground state's two gaps alone don't show whether spin–orbit coupling has inverted the bands.", "r²SCAN can choose the wrong magnetic order, or give one to a crystal that really has none."], "caution": "The crystal's structure or ground state is in some doubt; see the notes after the results.", "values": {"band_gap_eV": 2.54, "gap_type": "direct", "valence_top_at": "zone-boundary point k = (0, 0.5, 1)", "conduction_bottom_at": "zone-boundary point k = (0, 0.5, 1)", "least_direct_gap_eV": 2.54, "band_gap_with_spin_orbit_eV": null}, "structure": {"cell": {"a": 5.194, "c": 15.507}, "sites": [["Rh", "3a", 0, 0, 0], ["Pu", "3b", 0, 0, 0.5], ["F", "18f", 0.0287, 0.3604, 0.7438]], "relaxed_in": "r²SCAN", "starting_structure": "a calculated one from the Alexandria database"}, "ground_state": {"method": "r²SCAN", "program": "dft", "energy_above_hull_meV_per_atom": 120, "band_gap_eV": 0.58, "band_gap_with_spin_orbit_eV": 0.29, "magnetic_order": "ferromagnetic", "kind_of_order_is_decided_in_this_method": false}, "notes_on_the_results": {"notes": ["Both edges belong to the majority spin.", "The valence bands are as high at a point near k = (0.1, 0.04, 0.8), to within 0.01 eV.", "The remaining notes are on the crystal's structure and ground state.", "The ground state's moments on plutonium are the spins alone, without the orbital moments that spin–orbit coupling brings. The real moments on plutonium, and their order, may be quite different, or they may vanish.", "A distortion to a lower symmetry strains the crystal by up to 2.7% and shifts atoms by up to 0.09 Å, which is averaged out in the structure that is given."]}, "run_times": {"this_property": ["HSE06 single point with band energies, 2 runs (8 atoms, 60 k-points, bands at 8 k-points, spin-polarised): 4.2 min each on 16 vCPUs (Intel Xeon).", "PBEsol+U single point, 2 runs (8 atoms, 3×3×3 k-mesh, spin-polarised): 6 to 15 s each on 4 vCPUs (Intel Xeon).", "PBEsol+U search for the lowest filling of the orbitals (8 atoms, 3×3×3 k-mesh, spin-polarised, light settings): 29 s on 4 vCPUs (Intel Xeon).", "Together these used 2.3 vCPU-hours."]}}